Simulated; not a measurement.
{"formula": "C2H3CdCl2N3S", "space_group": "P2_1/c", "property": "relaxed structure and formation energy", "method": {"name": "r²SCAN+rVV10", "program": "dft", "known_error": "On molecular and organic crystals with hydrogen in our tests, none with a Hubbard U, it put 14 formation energies 0.1 eV per atom below their measured enthalpies, and made volumes 5% too small, on average. Its competing phases and elements may have used any of our builds. Put on one zero, their energies agreed within 0.13 meV per atom in nine of ten, but about one magnetic run in fifty ended in another state."}, "notes": ["The hull is built from a list of measured and predicted phases of these elements, in the same method. Most of those were relaxed by a learned potential and then loosely by DFT, which in a few left the potential's cell as it was.", "The formation energy leaves out zero-point energy, which matters with so much hydrogen, and in our tests those of compounds rich in N–H bonds lay 0.06 to 0.19 eV per atom below their measured enthalpies.", "An organic compound can lie far above the hull and still keep, since its bonds change only over high barriers.", "The groups are judged by their atoms' distances, and leave out bonds to metals.", "A label such as C1 counts that element's sites, in the structure's order.", "Our list of phases has no other structure of this formula, so none was compared.", "The gap in r²SCAN+rVV10 is typically 20 to 30% too narrow, by our tests."], "values": {"formation_energy_eV_per_atom": -0.364, "energy_above_hull_meV_per_atom": 185, "cohesive_energy_eV_per_atom": 4.02, "band_gap_eV": 4.01, "gap_is_direct": true, "least_direct_gap_eV": 4.01, "density_g_per_cm3": 2.76, "volume_Å3_per_atom": 14.26, "magnetic_order": "none", "covalent_groups_of_non_metals_per_formula_unit": {"C2H3N3S": 1}, "dimensions_of_bonding": 1, "is_polar": false, "nearest_neighbours_Å": {"N–H": 1.01, "C–H": 1.08, "C–N": 1.29, "C–S": 1.72, "Cd–N": 2.33, "H–Cl": 2.36, "Cd–Cl": 2.63}, "neighbours": {"Cd": "2 N at 2.33 and 2.35 Å (176° apart) and 4 Cl at 2.63 to 2.67 Å [CdN₂Cl₄ octahedron, angles 83 to 102°]", "C1": "2 N at 1.33 and 1.34 Å (124° apart) and 1 S at 1.74 Å", "C2": "1 H at 1.08 Å, 1 N at 1.29 Å and 1 S at 1.72 Å (N–C–S 114°)", "N1 and N2": "1 C at 1.29 to 1.33 Å, 1 N at 1.36 Å (C–N–N 112 to 114°) and 1 Cd at 2.33 to 2.35 Å", "N3": "2 H at 1.01 and 1.02 Å (116° apart) and 1 C at 1.34 Å", "H1": "1 N at 1.02 Å, facing 1 Cl at 2.36 Å (N–H···Cl 162°)", "H2": "1 N at 1.01 Å, facing 1 Cl at 2.58 Å (N–H···Cl 116°)", "H3": "1 C at 1.08 Å", "S": "2 C at 1.72 and 1.74 Å (87° apart)", "Cl1": "1 H at 2.36 Å (bonded to another atom) and 2 Cd at 2.63 and 2.65 Å (Cd–Cl–Cd 86°)", "Cl2": "2 Cd at 2.64 and 2.67 Å (86° apart)"}, "shortest_distances_of_other_pairs_Å": {"Cd–Cd": 3.61}, "lowest_mixture_of_other_formulas": [{"formula": "NH4CdCl3", "space_group": "Pnma", "share_of_atoms": 0.469, "formation_energy_eV_per_atom": -0.954, "structure_is_from": "the Materials Project"}, {"formula": "N2", "space_group": "P4_2/mnm", "share_of_atoms": 0.188, "formation_energy_eV_per_atom": -0.047, "structure_is_from": "the Materials Project"}, {"formula": "C", "share_of_atoms": 0.167}, {"formula": "CdS", "space_group": "P6_3mc", "share_of_atoms": 0.062, "formation_energy_eV_per_atom": -0.786, "structure_is_from": "the Materials Project"}, {"formula": "NH4Cl", "space_group": "P-43m", "share_of_atoms": 0.062, "formation_energy_eV_per_atom": -0.706, "structure_is_from": "the Materials Project"}, {"formula": "S", "share_of_atoms": 0.052}], "energy_above_that_mixture_meV_per_atom": 185}, "measured": ["Measured at 297 K: a = 7.726 Å, b = 7.223 Å, c = 14.271 Å and β = 117.12° (Suen et al., Acta Crystallographica E, 2011; COD 2231365). The relaxed volume is 3.5% smaller. In the measured cell, the relaxed fractional coordinates put every atom but H within 0.08 Å of its measured place, and every H within 0.27 Å. A measured place of H is often rough, above all where it was found with X-rays, which hardly see H and put it too near the atom that it is bonded to.", "Measured: volume 14.77 Å³/atom (297 K, diffraction)."], "structure": {"cell": {"a": 7.577, "b": 7.208, "c": 13.943, "beta": 116.01}, "sites": [["Cd", "4e", 0.0088, 0.1692, 0.2462], ["C", "4e", 0.253, 0.5747, 0.5129], ["C", "4e", 0.3176, 0.2435, 0.9953], ["N", "4e", 0.1506, 0.5101, 0.4149], ["N", "4e", 0.1885, 0.1729, 0.907], ["N", "4e", 0.2464, 0.7491, 0.0412], ["H", "4e", 0.1328, 0.6701, 0.9901], ["H", "4e", 0.295, 0.7192, 0.1195], ["H", "4e", 0.3637, 0.1132, 0.5032], ["S", "4e", 0.4063, 0.0906, 0.1003], ["Cl", "4e", 0.1419, 0.0675, 0.6644], ["Cl", "4e", 0.2811, 0.5887, 0.7919]], "relaxed_in": "r²SCAN+rVV10", "before_relaxation": {"source": "a measured one from the Crystallography Open Database", "space_group": "P2_1/c", "cell": {"a": 7.726, "b": 7.223, "c": 14.271, "beta": 117.12}, "sites": [["Cd", "4e", 0.0098, 0.1732, 0.2455], ["C", "4e", 0.2495, 0.5757, 0.5118], ["C", "4e", 0.3118, 0.2414, 0.9949], ["N", "4e", 0.1521, 0.5146, 0.4144], ["N", "4e", 0.1885, 0.1708, 0.9067], ["N", "4e", 0.242, 0.7497, 0.0408], ["H", "4e", 0.1705, 0.6698, 0.9947], ["H", "4e", 0.3087, 0.7173, 0.1056], ["H", "4e", 0.3512, 0.1356, 0.5016], ["S", "4e", 0.3974, 0.0904, 0.0991], ["Cl", "4e", 0.1418, 0.0629, 0.6691], ["Cl", "4e", 0.2763, 0.5849, 0.7934]]}}, "notes_on_the_results": {"notes": ["DFT reaches this structure both by itself and after a learned potential has taken the relaxation's first steps. No distortion of lower symmetry was looked for, except any that an order of spins or orbitals brings, so the crystal may be unstable against one.", "Through its 2 N and 4 Cl, Cd shares edges with 2 Cd. That count leaves out C and S.", "The strongest bonds, judged by their lengths, form chains, and the shortest contact between those is H–Cl at 2.58 Å. Between atoms other than H it is N–Cl at 3.16 Å.", "The formation energy is relative to hcp Cd, graphite, N₂ molecules, H₂ molecules, orthorhombic S₈ and Cl₂ molecules.", "The relaxed crystal is itself among the listed phases, and the Materials Project or the COD lists a sample in its space group.", "No moments survive from a start with parallel spins.", "The band gap is direct, at Γ."]}, "run_times": {"relaxation_and_ground_state": ["The learned potential PET-MAD, first guess at the structure, which DFT may not use (48 atoms): 25 s on 4 vCPUs (AMD EPYC).", "r²SCAN+rVV10 single point, 2 runs (48 atoms, 18 k-points, spin-polarised): 16 to 17 s each on 16 vCPUs (AMD EPYC).", "r²SCAN+rVV10 relaxation, 3 runs (48 atoms): from 22 s (8 k-points, 9 steps) to 39 s (18 k-points, 13 steps) on 16 vCPUs (AMD EPYC), summing to 83 s.", "r²SCAN+rVV10 single point with band energies, 2 runs (48 atoms, 18 k-points): 9 s (bands at 6 k-points) and 31 s (bands at 66 k-points) on 16 vCPUs (AMD EPYC).", "Together these used 43 vCPU-minutes."]}}